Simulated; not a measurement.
{"formula": "Ta6NbAl", "space_group": "Pm-3", "property": "orbital make-up of the electronic states", "method": {"name": "r²SCAN, with Löwdin's projections of the states", "program": "our DFT code", "known_error": "In our tests on 61 crystals, our DFT code and VASP agreed within 0.05 eV on a centre and 1 point on a share nine times in ten, but another choice of orbitals often changes a share by 10 to 60% of itself, and typically moves a centre by 0.1 eV, or by 0.3 for an early metal's d and 0.7 for a metal's p."}, "notes": ["Our DFT code projects the states on free atoms' orbitals, made orthogonal by Löwdin's method, and our own script averages over energy, so counts and shares are approximate.", "A shell's centre is the mean energy of the middle 80% of its filled states, over all its element's atoms, and its marks are the means around their 10% and 90% points. Its count includes its share of the bonds, so a formally empty shell has one too.", "Energies are from the Fermi level, and states are counted down to −17 eV. A shell may have gaps between its marks, so its centre is a mean and needn't be a level. Weight in a distant band can pull a mark far out, and the centre too.", "Densities of states are of both spins, and are converged to about 5%, except beside narrow peaks and in dips. Those at the Fermi level are averaged over about 0.1 eV, so beside a steep edge they take in its tail.", "The rest of the states lies in shells that aren't named, such as most elements' outer s, or in no orbital, as between the atoms. Most metals' empty p shells aren't projected on, so their neighbours' counts and shares take in part of that weight.", "These states are calculated without spin–orbit coupling, which would split Ta 5d."], "values": {"filled_shells": {"Ta 5d": {"electrons_per_atom": 4.0, "centre_eV": -1.85, "lower_mark_eV": -4.0, "upper_mark_eV": -0.4}, "Nb 4d": {"electrons_per_atom": 4.3, "centre_eV": -1.93, "lower_mark_eV": -3.9, "upper_mark_eV": -0.4}, "Al 3p": {"electrons_per_atom": 2.5, "centre_eV": -2.81, "lower_mark_eV": -5.3, "upper_mark_eV": -0.9}}, "states_at_the_fermi_level_per_eV_per_atom": 0.76, "mean_states_per_eV_per_atom_in_ranges_from_the_fermi_level": {"−1.5 to 0 eV": 1.12, "−0.3 to 0 eV": 0.94, "0 to 0.3 eV": 0.8, "0 to 1.5 eV": 0.65}, "shares_at_the_fermi_level_percent": {"Ta 5d": 74, "Nb 4d": 12, "Al 3p": 2, "the rest": 13}, "states_at_the_fermi_level_per_eV_per_atom_of_its_element": {"Ta 5d": 0.75, "Nb 4d": 0.71, "Al 3p": 0.12}}, "structure": {"cell": {"a": 5.226}, "sites": [["Ta", "6f", 0.2487, 0, 0.5], ["Nb", "1a", 0, 0, 0], ["Al", "1b", 0.5, 0.5, 0.5]], "relaxed_in": "r²SCAN", "starting_structure": "a calculated one from the Alexandria database"}, "ground_state": {"method": "r²SCAN", "program": "our DFT code", "energy_above_hull_meV_per_atom": 52, "magnetic_order": "none"}, "notes_on_the_results": {"notes": ["Within 1.5 eV of the Fermi level the density of states, per eV and atom and averaged over about 0.1 eV, is highest (1.43) at −0.80 eV. It stays above half of that from −2.23 to +0.23 eV, which reaches beyond those 1.5 eV. Within 1.5 eV of the Fermi level it is lowest (0.41) at +0.35 eV.", "The remaining notes are on the crystal's structure and ground state.", "Another structure of this formula, one from our own calculations in space group I2_12_12_1, lies 50 meV per atom below the crystal."]}, "run_times": {"this_property": ["Our DFT code, r²SCAN single point with density of states (8 atoms, 7×7×7 k-mesh, 13×13×13 k-mesh for the density of states): 26 s on 4 vCPUs (Intel Xeon)."]}}